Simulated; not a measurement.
{"formula": "K2BeO2", "space_group": "P2_1/c", "property": "large polarons", "method": {"name": "r²SCAN, by Fröhlich's model and Feynman's solution of it, from the band masses, the Born charges and the vibrations at Γ", "program": "dft", "known_error": "In our tests on six simple semiconductors and halides, the electrons' coupling lay within 20% of the value that follows from measurements in five (listed by Devreese, arXiv:cond-mat/0004497) and was half of it in CuCl (whose measured phonon we took from memory), and holes, edges of d or f bands and compounds of Pb, Bi or Po weren't tested."}, "notes": ["Masses are in electron masses, at the polar phonons' energy from each band edge, and α is the Fröhlich coupling. The model leaves out short-range forces, which can trap a carrier whatever its α.", "Here k is in the reciprocal vectors of the cell that is given.", "The remaining notes are on the crystal's structure and ground state.", "The gap in r²SCAN is typically 20 to 30% too narrow, by our tests."], "caution": "The crystal's structure or ground state is in some doubt; see the notes after the results.", "structure": {"cell": {"a": 7.078, "b": 5.706, "c": 10.61, "beta": 132.14}, "sites": [["K", "4e", 0.1607, 0.0624, 0.2573], ["K", "4e", 0.2504, 0.6603, 0.1107], ["Be", "4e", 0.3998, 0.084, 0.0243], ["O", "4e", 0.2499, 0.2029, 0.058], ["O", "4e", 0.3265, 0.6392, 0.4088]], "relaxed_in": "r²SCAN", "starting_structure": "a calculated one from the Materials Project"}, "values": {"electron_frohlich_coupling": 3.27, "electron_polaron_binding_meV": 148, "electron_polaron_mass_m_e": 0.96, "hole_frohlich_coupling": null, "hole_polaron_binding_meV": null, "hole_polaron_mass_m_e": null, "mean_longitudinal_polar_phonon_meV": 43}, "ground_state": {"method": "r²SCAN", "program": "dft", "energy_above_hull_meV_per_atom": 1, "magnetic_order": "none"}, "notes_on_the_results": {"notes": ["ε∞ is 2.58 and ε₀ is 7.75, and 1/ε∞ − 1/ε₀, as a mean over directions, is 0.259. The longitudinal polar modes that screen most lie between 33 and 132 meV. One mean stands for them only roughly.", "Electrons, at Γ: the conductivity mass is 0.47, and α uses ⟨√m⟩² = 0.47. Summed over the polar modes, α is 3.27, and with a mean phonon of 43 meV the length √(ħ/2mω) is 13.6 Å. The polaron is bound by 148 meV, and its mass is 0.96.", "Holes, at the zone-boundary point k = (0.5, 0, −1): their bands are flat in some direction, so they have no mass, and the model doesn't apply.", "The remaining notes are on the crystal's structure and ground state.", "Learned potentials relaxed some other structures of this formula and put them higher, and DFT didn't calculate them, so one may still be lower."]}, "run_times": {"this_property": ["r²SCAN DFPT Γ-point phonons, permittivity and Born charges with their ground state (20 atoms, 36 k-points, further k-points of its own for the field's response): 36 s on 16 vCPUs (AMD EPYC).", "r²SCAN single point with band energies, 2 runs (20 atoms, 36 k-points, bands at 105 k-points): 11 to 14 s each on 16 vCPUs (AMD EPYC).", "Together these used 16 vCPU-minutes."]}}